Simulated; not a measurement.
{"series": "Capture at the levels of Ba_Hf–W_Hf in monoclinic HfO₂", "what_changes": "the charge", "about": "These values are gathered from the members' own records, and the series may have further members that aren't given here. A pair of members is compared in the methods that have both. The methods disagree on it if two put it in opposite orders, each by more than any stated margin, and it's otherwise too close to tell if one is within that margin. Signs are counted likewise. A percentage is null where the mean size is within the margin. Agreement between methods doesn't show that they're right.", "quantities": [{"quantity": "the level above the valence band, in eV", "methods_and_checks": ["DFT, in supercells of 120 to 224 sites, with the screened hybrid HSE06, r²SCAN with 1/ε∞ of exact exchange (DD-r²SCAN), the middle-range hybrid HISS and plain r²SCAN. Each has its own band edges and its own curves, along the line between the two charges' minima. A small v is a vacancy. HSE06's levels passed their lab check, missing 55 measured ones, mostly in Si, Ge and GaN, by 0.13 eV on average (10% of the gap), while HISS's and r²SCAN's failed it. HSE06's differences within a host missed by 0.14 eV, nearly their own mean size, its only three in oxides were about 0.4 eV too shallow, and no gate oxide or silicon nitride was checked."], "members": [{"member": "(+3/+2)", "note": "Its own record has further notes. It's outside the gap in r²SCAN. The search for starts, in HSE06 or r²SCAN, met a state well under its own lowest Ba_Hf–W_Hf(+3), at this charge or another, in which the host had rearranged further or another defect had formed. That state wasn't taken as a start. The search for starts, in HSE06 or r²SCAN, met a state well under its own lowest Ba_Hf–W_Hf(+2), at this charge or another, in which the host had rearranged further or another defect had formed. That state wasn't taken as a start.", "HSE06": 0.35, "DD-r²SCAN": 0.81, "HISS": 0.81, "r²SCAN": -0.28}, {"member": "(+2/+1)", "note": "Its own record has further notes. It's outside the gap in r²SCAN. The search for starts, in HSE06 or r²SCAN, met a state well under its own lowest Ba_Hf–W_Hf(+2), at this charge or another, in which the host had rearranged further or another defect had formed. That state wasn't taken as a start.", "HSE06": 0.55, "DD-r²SCAN": 0.98, "HISS": 0.97, "r²SCAN": -0.06}, {"member": "(0/-1)", "HSE06": 3.44, "DD-r²SCAN": 3.79, "HISS": 3.84, "r²SCAN": 2.78}, {"member": "(-1/-2)", "HSE06": 4.06, "DD-r²SCAN": 4.36, "HISS": 4.49, "r²SCAN": 3.37}, {"member": "(-2/-3)", "note": "Its own record has further notes. It's outside the gap in r²SCAN.", "HSE06": 5.54, "DD-r²SCAN": 6.12, "HISS": 6.31, "r²SCAN": 4.68}], "agreement": {"margin": 0.03, "all methods": {"on_each_pair's_order": {"agree": 10, "disagree": 0}}, "DD-r²SCAN against HSE06": {"on_each_member's_sign": {"agree": 5, "disagree": 0}, "on_each_pair's_order": {"agree": 10, "disagree": 0}, "mean_difference": 0.424, "mean_absolute_difference_as_percent_of_the_mean_size": 15.2, "mean_absolute_difference_in_changes_between_members_as_percent_of_their_mean_size": 4.8}, "HISS against HSE06": {"on_each_member's_sign": {"agree": 5, "disagree": 0}, "on_each_pair's_order": {"agree": 10, "disagree": 0}, "mean_difference": 0.496, "mean_absolute_difference_as_percent_of_the_mean_size": 17.8, "mean_absolute_difference_in_changes_between_members_as_percent_of_their_mean_size": 5.6}, "r²SCAN against HSE06": {"on_each_pair's_order": {"agree": 10, "disagree": 0}, "mean_difference": -0.69, "mean_absolute_difference_as_percent_of_the_mean_size": 24.7, "mean_absolute_difference_in_changes_between_members_as_percent_of_their_mean_size": 4.0}}}, {"quantity": "the mean of the two charges' relaxation energies, in eV", "methods_and_checks": ["DFT, in supercells of 120 to 224 sites, with the screened hybrid HSE06, r²SCAN with 1/ε∞ of exact exchange (DD-r²SCAN), the middle-range hybrid HISS and plain r²SCAN. Each has its own band edges and its own curves, along the line between the two charges' minima. A small v is a vacancy. These missed their lab check: 20 in HSE06, mostly in GaN, were too large by 0.17 eV on average (53% of their mean), as an offset and not a factor, though changes within a host were good to 28%."], "members": [{"member": "(+3/+2)", "note": "Its own record has further notes. HSE06's, DD-r²SCAN's, HISS's and r²SCAN's rest on an extended curve.", "HSE06": 1.24, "DD-r²SCAN": 1.38, "HISS": 1.48}, {"member": "(+2/+1)", "note": "Its own record has further notes. HSE06's and r²SCAN's rest on an extended curve.", "HSE06": 1.3, "DD-r²SCAN": 1.33, "HISS": 1.43}, {"member": "(0/-1)", "HSE06": 1.04, "HISS": 1.12, "r²SCAN": 0.96}, {"member": "(-1/-2)", "DD-r²SCAN": 1.06, "HISS": 1.08, "r²SCAN": 0.93}, {"member": "(-2/-3)", "note": "Its own record has further notes. r²SCAN's rests on an extended curve.", "HSE06": 0.84, "HISS": 0.93, "r²SCAN": 0.74}]}, {"quantity": "the classical barrier to capturing an electron, in eV, where the level is in the gap and the curves give one under 2.5", "methods_and_checks": ["DFT, in supercells of 120 to 224 sites, with the screened hybrid HSE06, r²SCAN with 1/ε∞ of exact exchange (DD-r²SCAN), the middle-range hybrid HISS and plain r²SCAN. Each has its own band edges and its own curves, along the line between the two charges' minima. A small v is a vacancy. These missed their lab check: half of 16 in HSE06 were 0.12 to 2.3 eV where the measured activation energy is under 0.09, so a high one doesn't show that the real capture is slow."], "members": [{"member": "(+3/+2)", "note": "Its own record has further notes. HSE06's is over 2.5."}, {"member": "(+2/+1)", "note": "Its own record has further notes. HSE06's and HISS's rest on an extended curve."}, {"member": "(0/-1)", "note": "HSE06's and r²SCAN's rest on an extended curve."}, {"member": "(-1/-2)", "r²SCAN": 0.03}, {"member": "(-2/-3)", "note": "Its own record has further notes.", "DD-r²SCAN": 0.05}]}, {"quantity": "the classical barrier to capturing a hole, in eV, where the level is in the gap and the curves give one under 2.5", "methods_and_checks": ["DFT, in supercells of 120 to 224 sites, with the screened hybrid HSE06, r²SCAN with 1/ε∞ of exact exchange (DD-r²SCAN), the middle-range hybrid HISS and plain r²SCAN. Each has its own band edges and its own curves, along the line between the two charges' minima. A small v is a vacancy. These missed their lab check: half of 16 in HSE06 were 0.12 to 2.3 eV where the measured activation energy is under 0.09, so a high one doesn't show that the real capture is slow."], "members": [{"member": "(+3/+2)", "note": "Its own record has further notes. DD-r²SCAN's and HISS's rest on an extended curve.", "DD-r²SCAN": 0.04, "HISS": 0.07}, {"member": "(+2/+1)", "note": "Its own record has further notes. HSE06's and DD-r²SCAN's rest on an extended curve.", "HSE06": 0.08, "DD-r²SCAN": 0.01, "HISS": 0.02}, {"member": "(0/-1)"}, {"member": "(-1/-2)", "note": "HSE06's is over 2.5. r²SCAN's rests on an extended curve."}, {"member": "(-2/-3)", "note": "Its own record has further notes. HSE06's is over 2.5."}]}]}